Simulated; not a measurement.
{"formula": "Ba2MgWO6", "space_group": "Fm-3m", "property": "each d shell's own U and V, and the gap and moments with them", "method": {"name": "linear response for U and V in r²SCAN, starting from the crystal as relaxed in r²SCAN", "program": "dft", "settings": {"element": "W"}, "run_in": "r²SCAN+U+V", "as_run": ["The DFT code calculated U and V by linear response in r²SCAN, without spin and with no atom moved, and repeated that until they were self-consistent."], "by_quantity": ["band gap: r²SCAN with its own U and V"], "in_general": "U, the repulsion within a d shell, and V, that with the ligands' p shells, come from their occupations' response to shifted levels, self-consistently in r²SCAN, on the ground state's structure and magnetic order. A U belongs to its functional and orbitals, here the 2+ ions'. Gaps missed measured ones by 0.4 eV on average in chlorides, bromides and chalcogenides, and 1 in oxides. MnF₂'s is over 3 eV too narrow. The DFT code calculates the states, their responses and each U and V. Our own scripts take means, gaps and orbitals' shares from its outputs, and the middle of any V that it gives only as a range.", "caveats": ["U and V are calculated, but the orbitals on which they act were chosen here partly for giving gaps nearer to some measured ones, perhaps including this crystal's."]}, "notes": ["The DFT code calculated U and V by linear response in r²SCAN, without spin and with no atom moved, and repeated that until they were self-consistent."], "structure": {"cell": {"a": 8.113}, "sites": [["Ba", "8c", 0.25, 0.25, 0.25], ["Mg", "4a", 0, 0, 0], ["W", "4b", 0.5, 0.5, 0.5], ["O", "24e", 0.262, 0, 0]], "relaxed_in": "r²SCAN", "starting_structure": "a measured one from the Crystallography Open Database"}, "values": {"mean_U_by_linear_response_in_r²SCAN_in_eV": 3.86, "mean_V_to_the_ligands_by_linear_response_in_r²SCAN_in_eV": 1.43, "band_gap_by_r²SCAN+U+V_in_eV": 4.16, "band_gap_by_r²SCAN+U_with_its_own_U_and_no_V_in_eV": 3.52, "largest_moment_of_an_atom_by_r²SCAN+U+V_in_μB": 0}, "notes_on_the_results": {"notes": ["U: W 3.86 eV. V: W–O 1.43 eV at 1.93 Å.", "Raising the d levels of one W atom drives electrons out of its shell at 0.392 per eV with the potential held, and at 0.168 once the other electrons have responded. U is roughly the difference of those two rates' reciprocals.", "Occupations of the natural d orbitals, out of 1: W, 3.50 electrons, 0.39 × 2, 0.32 × 3 of each spin.", "Band gap: U and V give 4.16 eV, the same U alone gives 3.52 eV, and plain r²SCAN gives 3.31 eV.", "Within 0.3 eV of the k-mesh's band edges, the valence band is 99% O p, and the conduction band 66% W d, 17% O p and 17% other orbitals. Here d is counted on the 2+ ions' orbitals, and the other orbitals are all the rest, such as s bands and the other cations' empty shells."]}, "run_times": {"this_calculation": ["r²SCAN+U+V self-consistent Hubbard parameters by DFPT with ground states and bands (10 atoms, 2×2×2 k-mesh, 16-point q-mesh): 98 s on 4 vCPUs (AMD EPYC)."]}}